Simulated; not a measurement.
{"formula": "PdSeO4", "space_group": "C2/c", "property": "surface energy and band edges", "of": {"face": "(1 1 -1)", "termination": "SeO2, with O at 0.12 Å beneath it as cut"}, "method": {"name": "r²SCAN on a slab, with HSE06 for the band edges that are marked so", "program": "dft", "known_error": "In our tests on ten faces, ionisation energies were on average 0.4 eV off in HSE06 and 0.8 in r²SCAN, and up to 1.1 and 1.7 too low (MgO), and seven faces' affinities 0.3 and 0.4 eV off on average, and up to 0.9 and 1.2; the surface energy is untested."}, "notes": ["The cut breaks 4.5 Se–O (1.66 Å) bonds per nm², for the two new faces together.", "The slab is bare and stoichiometric. A learned potential (PET-OMat) chose its cut and starting positions, from which r²SCAN relaxed it, with its middle held. A reconstruction may have been missed.", "The remaining notes are on the crystal's structure and ground state.", "In our tests on compounds of Rh, Ir, Pd, Pt or Au with oxygen or a halogen, the gap in r²SCAN was typically 30 to 50% narrower than HSE06's, which may itself be too wide."], "caution": "Some of these results are doubtful; see the notes after them.", "structure": {"cell": {"a": 7.961, "b": 5.883, "c": 7.925, "beta": 96.81}, "sites": [["Pd", "4c", 0.25, 0.25, 0], ["Se", "4e", 0, 0.0712, 0.25], ["O", "8f", 0.0186, 0.2311, 0.0799], ["O", "8f", 0.1766, 0.0809, 0.7827]], "relaxed_in": "r²SCAN", "starting_structure": "a calculated one from the Materials Project", "slab": {"atoms": 60, "thickness_A": 20.9, "surface_cell": {"a": 4.95, "b": 8.93, "gamma": 85.5}}}, "values": {"surface_energy_J_per_m2": 0.49, "ionisation_energy_eV": 7.17, "electron_affinity_eV": 5.48, "ionisation_energy_hse06_eV": 8.19, "electron_affinity_hse06_eV": 4.89, "gap_at_face_eV": 1.68, "tensile_surface_stress_averaged_over_directions_N_per_m": -0.3, "outer_atoms_move_out_from_slab_middle_A": {"Se": -0.16, "O": {"least": 0.04, "greatest": 0.54}}}, "ground_state": {"method": "r²SCAN", "program": "dft", "energy_above_hull_meV_per_atom": 77, "magnetic_order": "none"}, "notes_on_the_results": {"notes": ["Relaxing forms new Se–O bonds of 1.67 Å in place of severed ones.", "It moves O atoms by up to 2.0 Å, so the values are of a face that has rearranged, and may no longer end as it was cut.", "Another cut of this face gives 0.49 J/m².", "The remaining notes are on the crystal's structure and ground state.", "Learned potentials relaxed some other structures of this formula and put them higher, and DFT didn't calculate them, so one may still be lower."]}, "run_times": {"this_property": ["The learned potential PET-OMat, first guess at the structure, which DFT may not use (12 atoms): 10 s on 4 vCPUs (AMD EPYC).", "The learned potential PET-OMat, screening and relaxations of candidate slabs, 3 runs (at most 128 atoms): from 1.8 min (1 face) to 12 min (14 faces) on 16 vCPUs, summing to 17 min.", "r²SCAN relaxation in a fixed cell, 9 runs (cell with vacuum): from 33 s (36 atoms, 8 k-points, 6 steps) to 6.6 min (144 atoms, 15 k-points, 7 steps) on 16 vCPUs (AMD EPYC), summing to 19 min.", "r²SCAN single point, 13 runs: from 10 s (24 atoms, 54 k-points) to 6.6 min (144 atoms, 28 k-points, cell with vacuum) on 16 vCPUs (AMD EPYC), summing to 16 min.", "r²SCAN single point, 2 runs: 19 s (12 atoms, 90 k-points) and 30 s (36 atoms, 6 k-points, cell with vacuum) on 4 vCPUs (AMD EPYC).", "r²SCAN single point with band energies, 4 runs (cell with vacuum): from 54 s (60 atoms, 15 k-points, bands at 29 k-points) to 8.3 min (144 atoms, 28 k-points, bands at 17 k-points) on 16 vCPUs (AMD EPYC), summing to 13 min.", "r²SCAN single point with band energies (12 atoms, 48 k-points, bands at 1 k-point): 8 s on 4 vCPUs (AMD EPYC).", "HSE06 single point with band energies (12 atoms, 48 k-points, bands at 6 k-points): 28 s on 16 vCPUs (AMD EPYC).", "HSE06 single point, 2 runs (cell with vacuum): 29 min (72 atoms, 4 k-points) and 1.8 h (96 atoms, 6 k-points) on 32 vCPUs (AMD EPYC).", "HSE06 single point, 2 runs (36 atoms, 6 k-points, cell with vacuum): 9.0 to 18 min each on 16 vCPUs (AMD EPYC).", "Together these used 98 vCPU-hours.", "These runs were for 4 cuts of its faces together."]}}